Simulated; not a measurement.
{"film": "TiSi2", "face": "C49-TiSi₂(021)", "precursor": "Ti(N(CH3)2)4", "co_reactants": ["SiCl4", "H2"], "about": "A calculated cycle of thermal atomic layer deposition (ALD), in growth on one face of the film itself, so it says nothing of nucleation on another material. Its values are calculated, and use a measurement only where they say so. The precursor and the process may never have been tried, and volatility wasn't calculated. * marks an adsorbed species, (g) a gas and (s) a solid. Formulas show which atoms are joined, and no multiple bonds.", "caveat": "In rev-vdW-DF2's tests of this slab with Cl, CO and an adatom, a finer k-mesh than the energies' moved an energy of adsorption by up to 0.010 eV (0.7%), a wider cell (where the site was the same) by 0.01 eV (0.8%), and more held layers by 0.04 eV (3.3%), where the percentages are of those energies' mean size. By rev-vdW-DF2's static energies this ending would take up more Si even at the film's Si-poor limit, so a lone fragment here binds to a face that would probably be partly covered. The solid TiSi2 of a cycle's reactions is the usual form, against which this one's static energy is -0.015 eV an atom in rev-vdW-DF2. The film is taken to be this form of the crystal, though it may grow in another, or be amorphous.", "series": ["Thermal ALD on C49-TiSi₂(021) with SiCl4 and then H2, in which the metal's precursor changes", "Thermal ALD on C49-TiSi₂(021) from Ti(N(CH3)2)4, in which the co-reactant changes", "Thermal ALD from Ti(N(CH3)2)4 and SiCl4 and then H2, in which the film or its face changes"], "conditions": "Ti(N(CH3)2)4 at 10 Pa for 2 s, then SiCl4 at 100 Pa for 10 s, then H2 at 100 Pa for 10 s, each followed by 5 s in vacuum.", "method": {"slab": "The slab was cut from the crystal at rev-vdW-DF2's lattice (a = 3.537, b = 13.585, c = 3.572 Å), and is 8.6 Å thick, with its lowest 56% of atoms held and Si outermost. In rev-vdW-DF2 it had the lowest surface energy, by only 0.1%, of 34 endings of 9 low-index faces that aren't polar, each in its smallest cell, at chemical potentials midway between those of the film's equilibria with its two neighbouring solids.", "dft": "Plane-wave PAW DFT in our DFT code. Each adsorbed fragment and each step was calculated alone on a slab about 11 to 14 Å wide. Learned potentials proposed poses and paths, and rev-vdW-DF2 gave the structures and the adsorbates' harmonic vibrations. r²SCAN+rVV10, optB88-vdW and RPBE are single points on those. optB88-vdW is close kin to rev-vdW-DF2, so their agreement shows little. RPBE has no dispersion, and can leave a molecule unbound on those structures, which acts as a false barrier to its landing, so its kinetics means little for bulky precursors.", "network": "The steps were listed by rule: the loss of each ligand, the scissions of small fragments, chosen transfers of H and of ligands, and the ways to volatile products. A step outside that list may be faster. A metal complex or silane that any of our cycles doses is taken only in the pose in which it lands, even where a step makes it on the face. Some have a form that is lower by 0.2 to about 2 eV, so such a step can be far too slow. A larger ligand breaks down only by the one or two routes that a rough search with the learned potential PET-MAD found easiest, and takes H in one order. That choice matters: for one Ru precursor, adding other cycles' carbon fragments cut the growth 7 to 600 times, and the precursor's own deposition thousands of times.", "rates": "Harmonic transition-state theory, on the adsorbates' own modes less a saddle's lowest, with those under 50 cm⁻¹ raised to that, and ideal gases with their full entropy. There's no tunnelling, and equivalent paths count once. Diffusion and a molecule's landing in its adsorbed state are assumed to have no barrier. An atom joins or leaves a solid, with no barrier, as a bare adatom. On a flat face a lone one usually lies well above the solid, so the last ligand may leave more easily at a real step or island. A metal atom can also do so with one of the face's O, as at a kink, and in a further run with one halogen. Either can give etching, which may or may not be real. Where DFT's layers of a compound film's own elements, or of Al or Zn, gather into islands, atoms also pass straight between those and the solids, which can speed etching as well as growth, though a step's values are a lone adatom's. Other atoms first have to leave theirs.", "simulation": "Our own mean-field rate equations, with 15 sites a nm² and nothing fitted to measurements, ran from the clean face for up to 100 cycles. Residues can go on building up for thousands, so even a growth that isn't marked as still changing may later fall, or stop. By-products never return, one with a metal, Si or B but no C or H leaves no faster than its vapour pressure in that functional allows (where it isn't also a reactant, and the calculated solids and 100 Pa of O2 can make it up; RPBE's is often many powers of ten above the others', and can give false etching), and the face keeps its structure. In a cycle, residues stay on top and block the face, and a solid that their chemical potentials favour is only noted. The precursor was also run by itself, on the steps that all its cycles on this face share, and once more with its metal's carbides, nitrides, oxides and phosphides free to grow and one atomic layer of the film within reach. Any carbon of its own can also become graphite, with no barrier, in a third such run, and in no other. In those three its own O, and its N except on a nitride, are crowded as its other fragments are. No other solid has a surface of its own, so the model can miss the growth of an oxide that ends a real window. The cycles ended sooner only where they repeated exactly, or were very slow to integrate. Any others are marked as still changing if their deposit varied by over 5% plus 0.005 atoms a nm² in the last 30, unless they swing. A swing's mean can depend on the time steps. The metal and each calculated compound of the film's two elements can grow, with no barrier to nucleation or to mixing, though a bare metal atom reaches a compound only through its pure solid, and one atomic layer of the earlier film can react in each cycle, or in the whole of a reactant's run by itself. Many windows rest on that depth. Si or B that nothing takes up stays adsorbed, so its dose limits itself by assumption. Bare foreign adatoms that are under 1e-20 a site name no solid, unless the face also holds islands of them, or bare carbon chains.", "crowding": "A fragment's binding weakens as in DFT's layers of it, or of one with the same two or more atoms other than H, and steeply beyond the densest, which a small cell can make too sharp for a large ligand. Any other, and NH3, is raised by the layer's spreading pressure times its van der Waals footprint, and if it's volatile by at most its binding. Any attraction in DFT's layers is left out, unless single atoms gather into islands. A gas with a calculated vapour pressure counts as volatile above 1e-4 Pa, a sharp switch that can itself start or stop the growth. Only this cycle's own layers lend their curves, so another cycle on this face may crowd the same fragment differently. A molecule that may lie on top of the layer takes almost no room, so one that evaporates slowly can pile up past a layer. A metal complex's saddle is raised as its reactants are, and any other by the mean of its two sides. There are no hydrogen bonds between unlike species, so NH3 and H2O are hindered too much. In 5678 of our rev-vdW-DF2 calculations of a fragment or a saddle in a layer of another, made after this rule was chosen, the mean rise was 0.52 eV, and 0.80 eV by this rule, whose mean error was 0.50 eV (77% of the rises' mean size). 40% of those layers were of O, CO, Cl or F, and 75% on pure metals. A full layer can jam, since a step's products need their whole size in it, which can give a false lack of growth. Growth can be very sensitive to those sizes: making one residue 7% smaller cut one cycle's a hundredfold, and giving fragments that differ only in H their own sizes, in place of one, moved some onsets by over 200 K, in several functionals alike. The model also assumes that H crowds only H, that bare metal atoms crowd only each other, that a co-reactant's own O, N, halogen, Si, B, Al or Zn species crowd only each other (but for O beside a halide or oxide precursor), and that all the rest crowd each other. In DFT's layers those groups do crowd each other. The assumption stands in for a real layer's defects and for reactions on top of it, so the groups' amounts can add up to more than a real face holds. One further run has a single group. Where a layer was calculated in two cells, and its lone fragment binds more strongly in the wider one than in the narrower, that gain is left out, as is any smaller repulsion."}, "checks_against_measurements": ["This model missed our pass mark against published processes (70% of each outcome right, and temperatures within 50 K, better than guessing their median and 75% in order). So did an earlier version, whose cases guided its changes. It ran at its own doses, on flat faces, and is fitted to no case, but wasn't built blind to any. Growth counted, self-limited or not, at any temperature that the paper tried, unless one foreign solid stayed favoured. The figures are rev-vdW-DF2's. Its new cases are too few for a pass. Of 6 processes that grew the metal, it grew it in 3, but all of those are just old cases with one more dose. In 6 that grew an oxide or a nitride, it grew no metal, but nothing else either. For 7 precursors, its temperatures of decomposition were a mean 219 K from the published ones (42% of the absolute temperature; +162 K with its sign), or 120 K (23%; +40 K) if their carbon can become graphite, against 85 K for guessing their median. Many of the published ones are only upper bounds, and one is disputed. On the old cases, which are no test of the changes, it grew the metal in 19 of the 24 that did (RPBE in 4, and rev-vdW-DF2 in 2 if every adsorbate crowds every other), and wrongly in 3 of the 11 that didn't. It was off by 78 K (16%; +58 K) in 18 lowest reported temperatures of growth, against 47 K for guessing, and by 267 K (50%; +255 K) in 8 of decomposition, or 126 K (24%; +37 K) with graphite, against 86 K. Temperatures outside 50 to 650 °C count as those ends, and without graphite 9 of the 15 precursors didn't decompose below 650 °C. Most of the processes that grew the metal burn the ligands of Ru, Rh or Ir, and none confirms the model's growth from a chloride, or of a silicide or an aluminide.", "The model also missed our pass mark on published processes for Co, Cu, Ni, Pt, W and four nitrides, with no silicide or aluminide among them. They were listed beforehand, but the model was then changed after runs on closely related cycles, and a few weren't calculated. In rev-vdW-DF2 it grew the metal in 13 of 15 that did (7 if every adsorbate crowds every other, and 4 in RPBE), though two of those were only a Cu precursor's own decomposition. The count stayed at 13 until more of nitrogen's steps were added, which made it 14, but that came after these results had been seen, so the gain is no test. It grew the metal in just 2 of 12 more that had been set aside as poorer tests. It grew a conducting nitride in 2 of 10 that did, and only from 450 °C. Of 28 that gave an oxide, another nitride or nothing, it wrongly grew the conductor in 11 (4 with that crowding), and nothing in 14. With O₂ or O₃ as the only co-reactant, all 12 processes of Co, Cu, Ni and W really gave oxides, but it gave the metal in 7. It was off by a mean 122 K (23% of the absolute temperature; +89 K with its sign) in 11 lowest reported temperatures of growth, most of all on the nitrides, against 79 K for guessing their median. In 11 temperatures of decomposition, many only bounds and none on Cu or Ni, it was off by 264 K (51%; +264 K), or 135 K (26%; +84 K) with graphite, against 66 K. Those figures count as 650 °C the 2 that didn't grow below that, and the 7 that didn't decompose (1 with graphite).", "Against the tabulated enthalpies of 26 whole reactions of 12 precursors (halides, carbonyls and RuO₄), for each molecule of precursor, the mean absolute error was 1.57 eV (47% of the mean size) in rev-vdW-DF2, 1.59 (47%) in r²SCAN+rVV10, 1.94 (57%) in optB88-vdW and 1.76 (52%) in RPBE. Every one was too far uphill in every method, so the methods' spread doesn't show this error. VASP repeated three of them in all but RPBE, and was a further 0.05 to 0.36 eV uphill (2% to 13% of the error). In rev-vdW-DF2, 93 differences between them of over 0.3 eV (5.1 on average) were 15% off, and 95% had the right sign. So rev-vdW-DF2 missed our pass mark (0.5 eV and 15%). For 3 that burn two precursors' ligands, the mean absolute error was 5.53 eV (8.9% of the mean size) in rev-vdW-DF2, 4.46 (7.1%) in r²SCAN+rVV10, 5.67 (9.1%) in optB88-vdW and 4.88 (7.8%) in RPBE. So rev-vdW-DF2 missed our pass mark (the same).", "Against 15 barriers of small molecules on Ru, Rh, Ir and NiAl, derived from measurements (three are those of functionals that match molecular beams, one of them RPBE), the mean absolute error was 0.41 eV (46% of the mean size) in rev-vdW-DF2, 0.50 (55%) in r²SCAN+rVV10, 0.35 (39%) in optB88-vdW and 0.16 (18%) in RPBE. On average rev-vdW-DF2 put the 7 from the gas 0.56 eV (77%) too low, the 5 splittings on the surface 0.29 eV (31%) too low and the 3 recombinations 0.28 eV (22%) too high. In rev-vdW-DF2, 29 differences between them of over 0.2 eV (0.87 on average) were 58% off, and 86% had the right sign. So rev-vdW-DF2 missed our pass mark (0.2 eV and 25%, with differences under 50% off and 85% right in sign). RPBE met it. Trends between faces are barely tested. No measured case had a halogen, a precursor or a large ligand, or was on Mo or a silicide.", "Against 9 binding energies of H, O and small molecules on Ru, Rh and Ir, derived from measurements, the mean absolute error was 0.33 eV (29% of the mean size) in rev-vdW-DF2, 0.49 (43%) in r²SCAN+rVV10, 0.33 (29%) in optB88-vdW and 0.29 (25%) in RPBE. In rev-vdW-DF2, all of them were too strong. RPBE's error is mostly that of NH₃ and two alkanes, which it binds too weakly or not at all. In rev-vdW-DF2, 7 differences between them of over 0.2 eV (0.61 on average) were 25% off, and 100% had the right sign. So rev-vdW-DF2 missed our pass mark (0.2 eV and 25%, with differences under 50% off and 85% right in sign). Trends between faces are barely tested. No measured case had a halogen, a precursor or a large ligand, or was on Mo or a compound."], "this_network": {"fragments": 77, "steps": {"with a saddle": 117, "with no saddle on their lowest proposed path": 2, "with an estimated top": 1, "dropped, since a fragment of theirs falls apart by itself": 1}, "layers": 18}, "how_steps_are_given": "Each functional's list is the reaction energy and the barrier (electronic, in eV), and log10 of the rate constant per second at 200, 300 and 400 °C. All are for the bare face, and count from reactants that lie apart, so crowding changes them. A rate is the constant times each reactant's coverage, and a landing's is for one site at its dose's pressure. The bonds and the prefactor are rev-vdW-DF2's, and the prefactor goes with the electronic barrier at 300 °C. The lists of fastest steps rank only scissions, chosen transfers and desorption, and not additions or most other reverse steps, which may be faster.", "cycle": {"simulation": "rev-vdW-DF2's at 400 °C", "outcome": "no growth of TiSi2, with solid TiN favoured", "route": "A closed route for one unit of film, which doesn't run at any useful rate. It's pieced together from the commonest steps in any of that simulation's cycles, with a preference for taking up a co-reactant and for ordinary by-products.", "net": {"reaction": "Ti(N(CH3)2)4(g) + 2 SiCl4(g) + 2 H2(g) → TiSi2(s) + 4 CH3NCH2(g) + 8 HCl(g)", "electronic energy, and free energy at 200, 300 and 400 °C with each gas at 1 bar, in eV": {"rev-vdW-DF2": [10.85, 5.22, 4.18, 3.14], "r²SCAN+rVV10": [11.89, 6.26, 5.22, 4.18], "optB88-vdW": [11.56, 5.92, 4.89, 3.85], "RPBE": [9.48, 3.84, 2.81, 1.77]}, "agreement": "The functionals agree on the sign at 300 °C, where they differ by up to 2.41 eV, or 56% of its mean size.", "by_other_methods": {"about": "Enthalpy at 298 K, partly from measurement. The gases and the solid's free atoms are in each method, in Gaussians, with rev-vdW-DF2's vibrations. The atoms condense by their elements' measured enthalpies of sublimation (CRC Handbook, 2000), and a compound forms from its elements in rev-vdW-DF2. It has no spin–orbit coupling, whose lowering of a heavy atom would put deposition further downhill. No rate or simulation uses it. Against the tabulated enthalpies of 12 reductions of gaseous halides and oxides by H₂, the mean absolute error was 0.46 eV (20% of the mean size) in ωB97M-V, 0.55 (23%) in ωB97M(2) and 0.35 (15%) in CCSD(T). So ωB97M-V missed our pass mark (0.5 eV and 15%). On the 26 reactions by which the slabs' methods were checked, the mean absolute error was 0.72 eV (21% of the mean size) in ωB97M-V, 0.85 (25%) in ωB97M(2) and 0.32 (9.4%) in CCSD(T). On the 3 that burn ligands, the mean absolute error was 1.68 eV (2.7% of the mean size) in ωB97M-V, 1.68 (2.7%) in ωB97M(2) and 0.32 (2.1%) in CCSD(T) (on the 1 that gave a value). No scored case had Rh or Ir.", "enthalpy_at_25_°C_eV": {"CCSD(T)": 9.99, "ωB97M-V": 9.77, "ωB97M(2)": 9.99}}}, "doses": [{"dose": "Ti(N(CH3)2)4", "sum": "TiSi2(s) + Ti(N(CH3)2)4(g) → 2 TiSi(s) + 4 CH3NCH2(g) + 2 H2(g)", "steps": [{"step": "Ti(N(CH3)2)4(g) → Ti(N(CH3)2)4*", "rev-vdW-DF2": [-1.76, 0.0, 3.7, 3.7, 3.7], "r²SCAN+rVV10": [-2.06, 0.0, 3.7, 3.7, 3.7], "optB88-vdW": [-1.8, 0.0, 3.7, 3.7, 3.7], "RPBE": [0.77, 0.77, -16.4, -14.7, -13.4]}, {"step": "Ti(N(CH3)2)4* → Ti(N(CH3)2)3* + N(CH3)2*", "rev-vdW-DF2": [-1.18, 0.37, 9.0, 9.7, 10.2], "r²SCAN+rVV10": [-1.23, 0.41, 8.5, 9.3, 9.8], "optB88-vdW": [-1.07, 0.35, 9.2, 9.9, 10.3], "RPBE": [-1.08, 0.25, 10.2, 10.7, 11.1], "bonds_at_the_saddle": "Ti–N 3.26 Å", "log10_prefactor": 12.9}, {"step": "Ti(N(CH3)2)3* → Ti(N(CH3)2)2* + N(CH3)2*", "rev-vdW-DF2": [-0.64, 0.15, 11.2, 11.5, 11.7], "r²SCAN+rVV10": [-0.63, 0.2, 10.7, 11.1, 11.3], "optB88-vdW": [-0.58, 0.14, 11.3, 11.6, 11.8], "RPBE": [-0.59, 0.08, 11.9, 12.1, 12.2], "bonds_at_the_saddle": "Ti–N 2.74 Å", "log10_prefactor": 12.8}, {"step": "Ti(N(CH3)2)2* → Ti(N(CH3)2)* + N(CH3)2*", "rev-vdW-DF2": [-0.3, 0.35, 9.6, 10.2, 10.7], "r²SCAN+rVV10": [-0.3, 0.38, 9.3, 10.0, 10.5], "optB88-vdW": [-0.27, 0.34, 9.7, 10.3, 10.8], "RPBE": [-0.38, 0.04, 12.9, 12.9, 13.0], "bonds_at_the_saddle": "Ti–N 2.90 Å", "log10_prefactor": 13.3}, {"step": "Ti(N(CH3)2)* → Ti(CH3NCH2)* + H*", "rev-vdW-DF2": [0.18, 0.99, 3.2, 4.8, 5.9], "r²SCAN+rVV10": [0.11, 1.05, 2.6, 4.3, 5.5], "optB88-vdW": [0.24, 1.05, 2.6, 4.3, 5.5], "RPBE": [0.33, 1.19, 1.1, 3.1, 4.5], "bonds_at_the_saddle": "C–H 1.79 Å", "log10_prefactor": 13.5}, {"step": "Ti(CH3NCH2)* → Ti* + CH3NCH2*", "rev-vdW-DF2": [0.4, 1.19, -0.5, 1.7, 3.2], "r²SCAN+rVV10": [0.37, 1.26, -1.2, 1.1, 2.8], "optB88-vdW": [0.44, 1.19, -0.5, 1.7, 3.2], "RPBE": [0.78, 1.58, -4.7, -1.7, 0.3], "bonds_at_the_saddle": "Ti–N 2.53 Å", "log10_prefactor": 12.2}, {"step": "N(CH3)2* → CH3NCH2* + H*", "times": "3", "rev-vdW-DF2": [0.35, 1.37, -0.1, 2.2, 3.8], "r²SCAN+rVV10": [0.28, 1.45, -0.9, 1.5, 3.2], "optB88-vdW": [0.37, 1.43, -0.6, 1.8, 3.4], "RPBE": [0.43, 1.5, -1.4, 1.1, 2.9], "bonds_at_the_saddle": "C–H 1.55 Å", "log10_prefactor": 14.3}, {"step": "CH3NCH2* → CH3NCH2(g)", "times": "4", "rev-vdW-DF2": [1.69, 1.69, 0.9, 3.8, 5.9], "r²SCAN+rVV10": [1.88, 1.88, -1.1, 2.2, 4.5], "optB88-vdW": [1.67, 1.67, 1.1, 4.0, 6.1], "RPBE": [0.7, 0.7, 11.4, 12.5, 13.1], "log10_prefactor": 18.7}, {"step": "2 H* → H2*", "times": "2", "note": "Its top is the highest of several saddles.", "rev-vdW-DF2": [0.77, 0.95, 3.6, 5.5, 6.8], "r²SCAN+rVV10": [0.99, 1.16, 1.5, 3.7, 5.3], "optB88-vdW": [0.72, 0.92, 4.0, 5.9, 7.1], "RPBE": [0.57, 0.84, 4.9, 6.5, 7.7], "bonds_at_the_saddle": "H–H 0.77 Å", "log10_prefactor": 13.9}, {"step": "H2* → H2(g)", "times": "2", "rev-vdW-DF2": [0.05, 0.05, 11.1, 11.0, 11.0], "r²SCAN+rVV10": [0.04, 0.04, 11.2, 11.1, 11.0], "optB88-vdW": [0.06, 0.06, 11.0, 10.9, 10.9], "RPBE": [-0.01, 0.0, 11.7, 11.5, 11.4], "log10_prefactor": 11.5}, {"step": "Ti* → Ti(s)", "reaction_energy_eV": {"rev-vdW-DF2": 0.47, "r²SCAN+rVV10": 0.6, "optB88-vdW": 0.43, "RPBE": 0.49}}, {"step": "TiSi2(s) → TiSi(s) + Si*", "reaction_energy_eV": {"rev-vdW-DF2": 0.1, "r²SCAN+rVV10": 0.0, "optB88-vdW": -0.03, "RPBE": 0.07}}, {"step": "Ti(s) + Si* → TiSi(s)", "reaction_energy_eV": {"rev-vdW-DF2": -1.53, "r²SCAN+rVV10": -1.63, "optB88-vdW": -1.45, "RPBE": -1.49}}]}, {"dose": "SiCl4", "sum": "2 TiSi(s) + 2 SiCl4(g) → 2 TiSi2(s) + 8 Cl*", "steps": [{"step": "SiCl4(g) → SiCl4*", "times": "2", "rev-vdW-DF2": [-0.35, 0.0, 4.8, 4.8, 4.6], "r²SCAN+rVV10": [-0.36, 0.0, 4.8, 4.8, 4.6], "optB88-vdW": [-0.46, 0.0, 4.8, 4.8, 4.7], "RPBE": [0.19, 0.19, -0.5, 0.0, 0.5]}, {"step": "SiCl4* → SiCl3* + Cl*", "times": "2", "note": "Its top is the highest of several saddles.", "rev-vdW-DF2": [-1.21, 0.52, 6.8, 7.8, 8.4], "r²SCAN+rVV10": [-1.3, 0.63, 5.7, 6.8, 7.6], "optB88-vdW": [-1.15, 0.56, 6.4, 7.5, 8.2], "RPBE": [-0.62, 0.99, 1.8, 3.6, 4.9], "bonds_at_the_saddle": "Cl–Si 2.14 Å", "log10_prefactor": 12.4}, {"step": "SiCl3* → SiCl2* + Cl*", "times": "2", "rev-vdW-DF2": [-0.6, 0.35, 8.8, 9.5, 9.9], "r²SCAN+rVV10": [-0.65, 0.55, 6.8, 7.8, 8.5], "optB88-vdW": [-0.5, 0.42, 8.1, 8.8, 9.4], "RPBE": [-0.47, 0.42, 8.1, 8.9, 9.4], "bonds_at_the_saddle": "Cl–Si 2.39 Å", "log10_prefactor": 12.6}, {"step": "SiCl2* → SiCl* + Cl*", "times": "2", "rev-vdW-DF2": [-0.72, 0.4, 8.2, 9.0, 9.5], "r²SCAN+rVV10": [-0.73, 0.6, 6.2, 7.3, 8.0], "optB88-vdW": [-0.6, 0.45, 7.7, 8.5, 9.1], "RPBE": [-0.56, 0.66, 5.4, 6.7, 7.5], "bonds_at_the_saddle": "Si–Cl 2.38 Å", "log10_prefactor": 12.5}, {"step": "SiCl* → Cl* + Si*", "times": "2", "rev-vdW-DF2": [-0.18, 0.71, 5.0, 6.3, 7.2], "r²SCAN+rVV10": [-0.22, 0.82, 3.9, 5.4, 6.4], "optB88-vdW": [-0.23, 0.74, 4.7, 6.0, 7.0], "RPBE": [0.05, 0.78, 4.3, 5.7, 6.7], "bonds_at_the_saddle": "Si–Cl 2.57 Å", "log10_prefactor": 12.6}, {"step": "TiSi(s) + Si* → TiSi2(s)", "times": "2", "reaction_energy_eV": {"rev-vdW-DF2": -0.1, "r²SCAN+rVV10": 0.0, "optB88-vdW": 0.03, "RPBE": -0.07}}]}, {"dose": "H2", "sum": "4 H2(g) + 8 Cl* → 8 HCl(g)", "steps": [{"step": "H2(g) → H2*", "times": "4", "rev-vdW-DF2": [-0.05, 0.0, 5.8, 5.7, 5.7], "r²SCAN+rVV10": [-0.04, 0.0, 5.8, 5.7, 5.7], "optB88-vdW": [-0.06, 0.0, 5.8, 5.7, 5.7], "RPBE": [0.01, 0.01, 5.8, 5.7, 5.7]}, {"step": "H2* → 2 H*", "times": "4", "note": "Its top is the highest of several saddles.", "rev-vdW-DF2": [-0.77, 0.18, 8.2, 8.5, 8.7], "r²SCAN+rVV10": [-0.99, 0.16, 8.4, 8.7, 8.9], "optB88-vdW": [-0.72, 0.2, 8.0, 8.4, 8.6], "RPBE": [-0.57, 0.27, 7.2, 7.7, 8.1], "bonds_at_the_saddle": "H–H 0.77 Å", "log10_prefactor": 10.1}, {"step": "Cl* + H* → HCl*", "times": "8", "rev-vdW-DF2": [1.66, 1.71, -4.5, -1.3, 0.9], "r²SCAN+rVV10": [1.87, 1.92, -6.7, -3.1, -0.7], "optB88-vdW": [1.63, 1.7, -4.3, -1.2, 1.0], "RPBE": [1.31, 1.49, -2.0, 0.7, 2.6], "bonds_at_the_saddle": "Cl–H 1.43 Å", "log10_prefactor": 13.7}, {"step": "HCl* → HCl(g)", "times": "8", "rev-vdW-DF2": [0.25, 0.25, 11.9, 12.2, 12.4], "r²SCAN+rVV10": [0.24, 0.24, 11.9, 12.2, 12.4], "optB88-vdW": [0.28, 0.28, 11.5, 11.9, 12.2], "RPBE": [0.01, 0.01, 13.0, 13.1, 13.1], "log10_prefactor": 14.4}]}]}, "competing_reactions": {"fastest_steps_of_each_reactant_and_ligand": {"Ti(N(CH3)2)4*": [{"step": "Ti(N(CH3)2)4* → Ti(N(CH3)2)3* + N(CH3)2*", "values": "as above"}, {"step": "Ti(N(CH3)2)4* → Ti(N(CH3)2)4(g)", "rev-vdW-DF2": [1.76, 1.76, 6.2, 9.2, 11.3], "r²SCAN+rVV10": [2.06, 2.06, 3.0, 6.6, 9.0], "optB88-vdW": [1.8, 1.8, 5.8, 8.8, 10.9], "RPBE": [-0.77, 0.0, 13.0, 13.1, 13.1], "log10_prefactor": 24.7}, {"step": "Ti(N(CH3)2)4* → Ti(CH3NCH2)(N(CH3)2)3* + H*", "rev-vdW-DF2": [-0.66, 1.01, 4.1, 5.7, 6.8], "r²SCAN+rVV10": [-0.81, 1.1, 3.0, 4.8, 6.1], "optB88-vdW": [-0.6, 1.06, 3.5, 5.2, 6.4], "RPBE": [-0.4, 1.12, 2.9, 4.7, 6.0], "bonds_at_the_saddle": "C–H 1.75 Å", "log10_prefactor": 14.5}], "SiCl4*": [{"step": "SiCl4* → SiCl4(g)", "rev-vdW-DF2": [0.35, 0.35, 12.5, 13.0, 13.1], "r²SCAN+rVV10": [0.36, 0.36, 12.5, 12.9, 13.1], "optB88-vdW": [0.46, 0.46, 11.4, 12.1, 12.5], "RPBE": [-0.19, 0.0, 13.0, 13.1, 13.1], "log10_prefactor": 16.1}, {"step": "SiCl4* → SiCl3* + Cl*", "values": "as above"}], "H2*": [{"step": "H2* → H2(g)", "values": "as above"}, {"step": "H2* → 2 H*", "values": "as above"}], "N(CH3)2*": [{"step": "N(CH3)2* → CH3NCH2* + H*", "values": "as above"}]}, "the_precursor_alone": {"about": "One dose and purge of the precursor on the clean face at 400 °C, in rev-vdW-DF2's simulation.", "gases_given_off_less_taken_up_per_nm2": {"H2(g)": 3.7, "Ti(N(CH3)2)4(g)": -0.31, "CH3NCH2(g)": 0.014}, "left_on_each_nm2": {"Si*": 3.8, "C*": 2.5, "N*": 1.2}, "one_of_its_routes": "TiSi2(s) + Ti(N(CH3)2)4(g) → 2 TiSi(s) + 12 H2(g) + 8 C* + 4 N*", "steps": [{"step": "Ti(N(CH3)2)4(g) → Ti(N(CH3)2)4*", "values": "as above"}, {"step": "Ti(N(CH3)2)4* → Ti(N(CH3)2)3* + N(CH3)2*", "values": "as above"}, {"step": "Ti(N(CH3)2)3* → Ti(N(CH3)2)2* + N(CH3)2*", "values": "as above"}, {"step": "Ti(N(CH3)2)2* → Ti(N(CH3)2)* + N(CH3)2*", "values": "as above"}, {"step": "Ti(N(CH3)2)* → Ti(CH3NCH2)* + H*", "values": "as above"}, {"step": "Ti(CH3NCH2)* → Ti* + CH3NCH2*", "values": "as above"}, {"step": "N(CH3)2* → CH3NCH2* + H*", "times": "3", "values": "as above"}, {"step": "CH3NCH2* → CH3NCH* + H*", "times": "4", "rev-vdW-DF2": [-0.12, 0.59, 8.3, 9.2, 9.8], "r²SCAN+rVV10": [-0.13, 0.67, 7.5, 8.5, 9.2], "optB88-vdW": [-0.13, 0.66, 7.6, 8.5, 9.2], "RPBE": [-0.18, 0.76, 6.5, 7.6, 8.5], "bonds_at_the_saddle": "C–H 1.59 Å", "log10_prefactor": 14.3}, {"step": "CH3NCH* → CH3N* + CH*", "times": "4", "rev-vdW-DF2": [-1.06, 0.67, 6.3, 7.4, 8.2], "r²SCAN+rVV10": [-1.17, 0.75, 5.4, 6.7, 7.6], "optB88-vdW": [-1.07, 0.67, 6.2, 7.3, 8.2], "RPBE": [-0.83, 0.91, 3.7, 5.3, 6.4], "bonds_at_the_saddle": "C–N 2.02 Å", "log10_prefactor": 13.3}, {"step": "CH3N* → CH2N* + H*", "times": "4", "rev-vdW-DF2": [0.24, 0.92, 4.4, 5.8, 6.9], "r²SCAN+rVV10": [0.19, 0.95, 4.0, 5.5, 6.6], "optB88-vdW": [0.31, 0.99, 3.7, 5.2, 6.3], "RPBE": [0.41, 1.07, 2.8, 4.5, 5.7], "bonds_at_the_saddle": "C–H 1.67 Å", "log10_prefactor": 13.9}, {"step": "CH2N* → HCN* + H*", "times": "4", "rev-vdW-DF2": [0.21, 0.83, 5.4, 6.7, 7.7], "r²SCAN+rVV10": [0.2, 0.9, 4.7, 6.2, 7.2], "optB88-vdW": [0.21, 0.86, 5.1, 6.5, 7.4], "RPBE": [0.28, 0.91, 4.6, 6.1, 7.1], "bonds_at_the_saddle": "C–H 1.67 Å", "log10_prefactor": 14.1}, {"step": "HCN* → CH* + N*", "times": "4", "rev-vdW-DF2": [-1.09, 0.76, 5.4, 6.7, 7.7], "r²SCAN+rVV10": [-1.34, 0.71, 5.9, 7.2, 8.1], "optB88-vdW": [-1.13, 0.79, 5.0, 6.4, 7.4], "RPBE": [-1.08, 0.72, 5.8, 7.1, 8.0], "bonds_at_the_saddle": "C–N 1.85 Å", "log10_prefactor": 13.4}, {"step": "CH* → C* + H*", "times": "8", "rev-vdW-DF2": [0.19, 1.5, -1.5, 1.1, 2.9], "r²SCAN+rVV10": [0.19, 1.67, -3.3, -0.5, 1.6], "optB88-vdW": [0.15, 1.51, -1.6, 1.0, 2.8], "RPBE": [0.3, 1.57, -2.3, 0.4, 2.3], "bonds_at_the_saddle": "C–H 1.61 Å", "log10_prefactor": 14.2}, {"step": "2 H* → H2*", "times": "12", "values": "as above"}, {"step": "H2* → H2(g)", "times": "12", "values": "as above"}, {"step": "Ti* → Ti(s)", "values": "as above"}, {"step": "TiSi2(s) → TiSi(s) + Si*", "times": "2", "values": "as above"}, {"step": "1/2 Ti(s) + Si* → 1/2 TiSi2(s)", "times": "2", "reaction_energy_eV": {"rev-vdW-DF2": -0.81, "r²SCAN+rVV10": -0.82, "optB88-vdW": -0.71, "RPBE": -0.78}}]}, "by_thermodynamics": {"about": "Each reactant's most favourable overall reaction by itself or with the film, whatever its rate, among the calculated solids and this network's gases, by rev-vdW-DF2's free energy at 300 °C.", "Ti(N(CH3)2)4": {"reaction": "11/3 TiSi2(s) + Ti(N(CH3)2)4(g) → 22/3 SiC(s) + 2/3 TiC(s) + 4 TiN(s) + 12 H2(g)", "electronic energy, and free energy at 200, 300 and 400 °C with each gas at 1 bar, in eV": {"rev-vdW-DF2": [-8.92, -16.74, -17.83, -18.94], "r²SCAN+rVV10": [-9.59, -17.41, -18.49, -19.6], "optB88-vdW": [-10.24, -18.06, -19.14, -20.25], "RPBE": [-4.33, -12.15, -13.23, -14.34]}, "agreement": "The functionals agree on the sign at 300 °C, where they differ by up to 5.91 eV, or 34% of its mean size."}, "SiCl4": {"reaction": "TiSi2(s) + SiCl4(g) → 3 Si(s) + TiCl4(g)", "electronic energy, and free energy at 200, 300 and 400 °C with each gas at 1 bar, in eV": {"rev-vdW-DF2": [-0.27, -0.35, -0.36, -0.38], "r²SCAN+rVV10": [-0.23, -0.3, -0.32, -0.34], "optB88-vdW": [-0.7, -0.78, -0.79, -0.81], "RPBE": [-0.36, -0.43, -0.45, -0.47]}, "agreement": "The functionals agree on the sign at 300 °C, where they differ by up to 0.47 eV, or 98% of its mean size."}, "H2": "none"}, "decomposition_in_the_gas": {"method": "Single points in Gaussian bases in our DFT code, on PBE0-D3(BJ) structures, for the single steps that a search with the learned potential OrbMol-v2 found likeliest. Saddles have transition-state theory's rates, and bonds that break without one a ceiling, from rejoining at every collision. The rates are for 10 Pa of the vapour in 100 Pa of N2, and are forward ones alone, so less is lost where the products rejoin. Surfaces, chains and routes of several steps aren't counted, and can be far faster. Against 5 measured rates of silanes' and aluminium alkyls' eliminations at high pressure, the rates were off by a mean factor of 18.1 in ωB97M-V, 19.8 in PBE0-D3(BJ) and 86.0 in r²SCAN-D4. As free-energy barriers, in ωB97M-V, 8 differences between them of over 0.2 eV (0.68 on average) were 29% off, and 100% had the right sign. So ωB97M-V missed our pass mark (tenfold, with differences under 50% off and 85% right in sign). No transition metal's rate was checked, nor the slowing at low pressure. These rates aren't in the simulation.", "Ti(N(CH3)2)4": {"fastest_at_400_°C": "Ti(N(CH3)2)4 → Ti(CH3NCH2)(N(CH3)2)2 + HN(CH3)2", "log10 of the calculated channels' forward rate per second at 200, 300 and 400 °C": {"ωB97M-V": [-4.0, -1.0, 1.2], "PBE0-D3(BJ)": [-3.4, 0.4, 2.3], "r²SCAN-D4": [-4.3, -0.2, 2.1], "ωB97M(2)": [-3.9, -0.7, 1.4], "CCSD(T)": [-4.5, -0.7, 1.4]}}, "SiCl4": {"fastest_at_400_°C": "SiCl4 → SiCl3 + Cl", "log10 of a ceiling on the calculated channels' forward rate per second at 200, 300 and 400 °C": {"ωB97M-V": [-33.7, -25.2, -19.3], "PBE0-D3(BJ)": [-31.8, -23.6, -18.0], "r²SCAN-D4": [-31.6, -23.5, -17.9], "ωB97M(2)": [-33.3, -24.9, -19.1], "CCSD(T)": [-32.7, -24.4, -18.6]}}, "H2": {"fastest_at_400_°C": "H2 → 2 H", "log10 of a ceiling on the calculated channels' forward rate per second at 200, 300 and 400 °C": {"ωB97M-V": [-39.8, -31.6, -25.8], "PBE0-D3(BJ)": [-38.0, -30.1, -24.5], "r²SCAN-D4": [-39.4, -31.3, -25.6], "ωB97M(2)": [-39.8, -31.6, -25.8], "CCSD(T)": [-40.2, -31.9, -26.1]}}}}, "simulated_growth": {"about": "Simulated every 25 °C. Growth is the metal's atoms a nm² in the last cycle, and counts from 0.15. It's unlimited, as in chemical vapour deposition, if it's over 30 or if a dose of the precursor by itself still deposits over a quarter as much after 200 to 1,900 s of it, on the shared steps, which lack any traps or routes that this cycle's add. That deposit may then still be changing, by tenfold or more. What one reactant deposits otherwise is named at about that share, and etching is a net loss of the metal. Such rates assume an endless supply of gas. Self-limited growth needn't be saturated, since the cycle may clear the residues that stop a reactant by itself. A window is where growth is self-limited, the metal's share of the deposit is within 9 at.% of the film's, the precursor doesn't go on depositing with its residues, and no foreign solid is named. One is named only if it's favoured at the end of every dose (in unlimited growth, of the precursor's), among the elements and the incomplete set of compounds, nearly all binary, that were calculated. The face also has to hold over one atom a nm² of each of its foreign elements, even if only in whole ligands, so a solid may be favoured within a window too. Of several, the one that gains most for each of its atoms is named, though another may be more stable. All four functionals put every checked deposition from a halide, a carbonyl or RuO4 too far uphill, by about half of its enthalpy's mean size, so a lack of growth, or etching, may be false even where they agree.", "doubt": "The precursor's carbon has no sink in the model's main runs, so any that stays shuts the face, and limits the growth by assumption. A lack of deposition by the precursor alone, or a window's upper end, is therefore no sign that it's stable. In the other limit, if its carbon can also become graphite with no barrier, which may be too easy, the precursor alone first goes on depositing at 600 °C in rev-vdW-DF2. Only bare C atoms and chains become graphite, so any other fragments can jam the face, and delay that by over 100 K.", "rev-vdW-DF2": {"outcomes": {"50 to 425 °C": "no growth of TiSi2, with solid TiN favoured", "450 to 650 °C": "no growth of TiSi2, with solid TiC favoured"}, "°C": [100, 150, 200, 250, 300, 350, 400], "Ti in a cycle": [0, 0, 0, 0.0054, 0.0074, 0, 0], "Si in a cycle": [0, 0, 0, 0, 0, 0, 0.0051], "Ti from the precursor alone, with no sink for its carbon": [0, 0.018, 0, 0, 0, 0, 0], "Ti from the precursor alone, if its residues can form solids, and its carbon graphite, with no barrier": [0, 0.02, 0.028, 0.0063, 0, 0.0067, 0.021], "C left in broken ligands by its first dose": [12, 13, 5.8, 4.5, 3.3, 2.5, 2.5], "at_400_°C_where_the_cycles_give_no_growth": {"left_on_each_nm2": {"Si*": 3.8, "C*": 2.2, "N*": 1.5}, "most_limiting_step": "Ti(N(CH3)2)4* → Ti(N(CH3)2)3* + N(CH3)2*, in the dose and purge of Ti(N(CH3)2)4. Its barrier on the bare face is 0.37 eV. Made ten times faster both ways, it raises the growth a few cycles later from 0.0035 to 0.011, the most of 5 tried that pile up no residue. Over the last 20 of 200 more cycles the mean growth is 0.011 with that haste, and 0.0034 without."}}, "r²SCAN+rVV10": {"outcomes": {"50 to 525 °C": "no growth of TiSi2, with solid TiN favoured", "550 to 600 °C": "no growth of TiSi2, with solid SiC favoured", "625 °C": "no growth of TiSi2, with solid TiC favoured", "650 °C": "no growth of TiSi2, with solid SiC favoured"}, "°C": [100, 150, 200, 250, 300, 350, 400], "Ti in a cycle": [0, 0.0079, 0, 0.0061, 0.012, 0.011, 0.014], "Si in a cycle": [0, 0, 0, 0.0059, 0, 0.011, 0], "Ti from the precursor alone, with no sink for its carbon": [0, 0.014, 0, 0, 0, 0, 0], "Ti from the precursor alone, if its residues can form solids, and its carbon graphite, with no barrier": [0, 0.014, 0.018, 0.028, 0.028, 0.009, 0.05], "still_changing_in_the_last_cycle": "350 to 375 °C", "C left in broken ligands by its first dose": [11, 11, 10, 5.8, 5.3, 4.0, 2.7], "at_400_°C_where_the_cycles_give_no_growth": {"left_on_each_nm2": {"Si*": 3.8, "N*": 2.2, "C*": 1.5}, "most_limiting_step": "CH3NCH2* → CH3NCH2(g), in the dose and purge of Ti(N(CH3)2)4. Its barrier on the bare face is 1.88 eV. Made ten times faster both ways, it raises the growth a few cycles later from 0.014 to 0.041, the most of 2 tried that pile up no residue. Over the last 20 of 200 more cycles the mean growth is 0.021 with that haste, and 0.0069 without."}}, "optB88-vdW": {"outcomes": {"50 to 450 °C": "no growth of TiSi2, with solid TiN favoured", "475 °C": "no growth of TiSi2, with solid SiC favoured", "500 to 650 °C": "no growth of TiSi2, with solid TiC favoured"}, "°C": [100, 150, 200, 250, 300, 350, 400], "Ti in a cycle": [0, 0, 0, 0.0099, 0.011, 0.0071, 0.0064], "Si in a cycle": [0, 0, 0, 0, 0, 0, 0], "Ti from the precursor alone, with no sink for its carbon": [0, 0.028, 0, 0, 0, 0, 0], "Ti from the precursor alone, if its residues can form solids, and its carbon graphite, with no barrier": [0, 0.03, 0.05, 0.07, 0.021, 0.12, 0.084], "still_changing_in_the_last_cycle": "75 and 525 to 550 °C", "C left in broken ligands by its first dose": [11, 13, 4.9, 4.9, 3.6, 2.5, 2.5], "at_400_°C_where_the_cycles_give_no_growth": {"left_on_each_nm2": {"Si*": 4.0, "C*": 2.5, "N*": 1.3}, "most_limiting_step": "Ti(N(CH3)2)4* → Ti(N(CH3)2)3* + N(CH3)2*, in the dose and purge of Ti(N(CH3)2)4. Its barrier on the bare face is 0.35 eV. Made ten times faster both ways, it raises the growth a few cycles later from 0.0063 to 0.022, the most of 22 tried that pile up no residue. Over the last 20 of 200 more cycles the mean growth is 0.012 with that haste, and 0.0053 without."}}, "RPBE": {"outcomes": {"50 to 650 °C": "no growth of TiSi2"}, "°C": [100, 150, 200, 250, 300, 350, 400], "Ti in a cycle": [0, 0, 0, 0, 0, 0, 0], "Si in a cycle": [0, 0, 0, 0, 0, 0, 0], "Ti from the precursor alone, with no sink for its carbon": [0, 0, 0, 0, 0, 0, 0], "Ti from the precursor alone, if its residues can form solids, and its carbon graphite, with no barrier": [0, 0, 0, 0, 0, 0, 0], "C left in broken ligands by its first dose": [0, 0, 0, 0, 0, 0, 0], "at_400_°C_where_the_cycles_give_no_growth": {"left_on_each_nm2": {"Si*": 3.8}}}, "rev-vdW-DF2, if every adsorbate crowds every other": {"50 to 150 °C": "no growth of TiSi2, with solid TiN favoured", "175 to 200 °C": "no growth of TiSi2, with solid TiC favoured", "225 °C": "no growth of TiSi2, with solid TiN favoured", "250 °C": "no growth of TiSi2, with solid TiC favoured", "275 to 650 °C": "no growth of TiSi2"}, "rev-vdW-DF2, if a metal atom can join or leave the film with one halogen, as at a kink": {"50 to 425 °C": "no growth of TiSi2, with solid TiN favoured", "450 to 650 °C": "no growth of TiSi2, with solid TiC favoured"}}, "one_simulated_cycle": {"about": "Cycle 100 of rev-vdW-DF2's simulation at 400 °C, on each nm². Only the largest amounts are given.", "doses": [{"dose": "Ti(N(CH3)2)4", "gases_given_off_less_taken_up": {"H2(g)": 0.017, "CH3NCH2(g)": 0.012}, "left_after_its_purge": {"Si*": 3.8, "C*": 2.2, "N*": 1.5}, "change_in_solids": {}}, {"dose": "SiCl4", "gases_given_off_less_taken_up": {"SiCl4(g)": -0.0053}, "left_after_its_purge": {"Si*": 3.8, "C*": 2.2, "N*": 1.5}, "change_in_solids": {"TiSi(s)": -0.03, "TiSi2(s)": 0.025}}, {"dose": "H2", "gases_given_off_less_taken_up": {"HCl(g)": 0.019, "H2(g)": -0.019}, "left_after_its_purge": {"Si*": 3.8, "C*": 2.2, "N*": 1.5}, "change_in_solids": {"TiSi(s)": 0.024}}]}, "simulated_window_up_to_400_°C": {"rev-vdW-DF2": "none", "r²SCAN+rVV10": "none", "optB88-vdW": "none", "RPBE": "none", "agreement": "No functional has one.", "rev-vdW-DF2, if every adsorbate crowds every other": "none", "rev-vdW-DF2, if a metal atom can join or leave the film with one halogen, as at a kink": "none"}}